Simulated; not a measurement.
{"formula": "TbBi2O4Br", "space_group": "P4/mmm", "property": "phonon spectrum", "method": {"name": "harmonic phonons by finite displacements in r²SCAN", "program": "Our DFT code for the forces and phonopy 4.13 for the interpolation, with our own scripts for the force constants and sums", "known_error": "In our tests of r²SCAN on insulators without moments, the highest optical frequency at Γ, without any longitudinal shift, was typically 1.3% from the measured one (91 crystals) and the entropy at 298 K 1.2% (62), with nine in ten within about 6 and 4%, but one soft polar mode was 30% too low."}, "notes": ["The force constants are from frozen waves at 7 distinct wavevectors, on a superlattice that is at least 10 Å across.", "The LO–TO splitting is from Born charges and ε∞ found by perturbation theory in our DFT code with r²SCAN.", "The sums over the modes are given whether or not the crystal survives to each temperature, and leave out anharmonicity and thermal expansion.", "The sums also lack the part of the 4f electrons that are held in the core.", "An instability between the calculated wavevectors could be missed, as could a weak one to a uniform strain.", "The Debye temperature is that of a Debye spectrum with the same mean frequency, and can lie far from the usual one, which rests on the sound waves.", "The dispersion's lines are in the reciprocal axes of the conventional cell, and run from Γ up to the wave that doubles the primitive cell. A point with * is interpolated, which is least sure for the lowest branches, and can make a real mode imaginary. At ζ = 0 the longitudinal modes have their shift for that direction.", "The vibrations are calculated without spin–orbit coupling, which can shift them with such heavy atoms.", "Our tests of these vibrations against measurement had no crystal with a partly filled 4f shell in the core.", "The remaining notes are on the crystal's structure and ground state.", "Tb is calculated as trivalent, with its 4f electrons held in the core, so their moment and levels are left out. Its PAW file is pslibrary's, regenerated with an added f projector that was set by agreement with VASP.", "Tb's filled 4f level can really lie above the anions' bands, and narrow the gap greatly.", "The gap in r²SCAN is typically 20 to 30% too narrow, by our tests.", "With spin–orbit coupling a gap in r²SCAN is usually too narrow, so it needn't be nearer the real one than the gap without.", "The ground state's values with spin–orbit coupling are our DFT code's without it, plus the changes that VASP finds in r²SCAN, since our DFT code can't add it with our PAW files that hold 4f electrons in the core."], "caution": "The crystal's structure or ground state is in some doubt; see the notes after the results.", "values": {"has_imaginary_modes": false, "highest_frequency_cm-1": 578, "optical_frequencies_at_gamma_cm-1": [59, 59, 68, 68, 79, 107, 107, 123, 195, 270, 270, 277, 277, 311, 417, 431, 458, 458, 463, 463, 543], "frequencies_at_zone_boundary_cm-1": {"Z": [22, 22, 41, 51, 51, 70, 70, 91, 107, 107, 134, 197, 270, 270, 276, 276, 311, 431, 458, 458, 463, 463, 527, 543], "X": [69, 70, 72, 73, 77, 90, 98, 101, 104, 146, 168, 172, 248, 371, 377, 383, 389, 405, 407, 417, 443, 488, 501, 509], "R": [69, 70, 72, 76, 81, 88, 90, 104, 108, 136, 172, 173, 249, 371, 378, 385, 387, 404, 407, 416, 445, 483, 500, 514], "M": [80, 98, 98, 99, 99, 113, 114, 127, 136, 136, 184, 184, 193, 224, 262, 278, 291, 291, 384, 384, 465, 542, 549, 578], "A": [81, 98, 98, 99, 99, 115, 119, 120, 136, 136, 184, 184, 193, 224, 262, 278, 292, 292, 383, 383, 467, 540, 557, 572]}, "dispersion_cm-1": {"(ζ, 0, 0)": {"ζ = 0": [0, 0, 0, 59, 59, 68, 79, 83, 107, 110, 123, 195, 270, 277, 277, 311, 414, 417, 431, 458, 463, 463, 534, 543], "ζ = 1/8*": [18, 31, 47, 62, 69, 70, 80, 88, 106, 112, 130, 186, 280, 284, 287, 316, 413, 415, 426, 455, 460, 468, 531, 540], "ζ = 1/4*": [42, 54, 67, 71, 75, 80, 93, 93, 105, 120, 149, 173, 273, 309, 316, 340, 406, 416, 420, 447, 450, 478, 521, 530], "ζ = 3/8*": [63, 66, 69, 72, 75, 91, 95, 102, 104, 138, 166, 168, 256, 347, 354, 363, 398, 408, 430, 431, 433, 485, 509, 516], "ζ = 1/2": [69, 70, 72, 73, 77, 90, 98, 101, 104, 146, 168, 172, 248, 371, 377, 383, 389, 405, 407, 417, 443, 488, 501, 509]}, "(ζ, ζ, 0)": {"ζ = 0": [0, 0, 0, 59, 59, 68, 79, 83, 107, 110, 123, 195, 270, 277, 277, 311, 414, 417, 431, 458, 463, 463, 534, 543], "ζ = 1/8*": [27, 33, 65, 72, 74, 74, 79, 93, 105, 121, 131, 181, 258, 263, 308, 324, 414, 418, 427, 449, 452, 479, 530, 542], "ζ = 1/4*": [62, 64, 75, 86, 87, 91, 97, 100, 116, 152, 154, 165, 230, 254, 287, 335, 377, 400, 429, 434, 434, 518, 522, 552], "ζ = 3/8*": [78, 89, 94, 95, 95, 99, 104, 121, 124, 150, 175, 177, 219, 240, 259, 307, 312, 326, 399, 405, 457, 535, 543, 569], "ζ = 1/2": [80, 98, 98, 99, 99, 113, 114, 127, 136, 136, 184, 184, 193, 224, 262, 278, 291, 291, 384, 384, 465, 542, 549, 578]}, "(0, 0, ζ)": {"ζ = 0": [0, 0, 0, 59, 59, 68, 68, 107, 107, 113, 123, 197, 270, 270, 277, 277, 311, 431, 458, 458, 463, 463, 527, 543], "ζ = 1/8*": [8, 8, 14, 58, 58, 69, 69, 107, 107, 109, 126, 197, 270, 270, 277, 277, 311, 431, 458, 458, 463, 463, 527, 543], "ζ = 1/4*": [15, 15, 27, 55, 55, 69, 69, 101, 107, 107, 130, 197, 270, 270, 277, 277, 311, 431, 458, 458, 463, 463, 527, 543], "ζ = 3/8*": [20, 20, 37, 53, 53, 70, 70, 94, 107, 107, 133, 197, 270, 270, 276, 276, 311, 431, 458, 458, 463, 463, 527, 543], "ζ = 1/2": [22, 22, 41, 51, 51, 70, 70, 91, 107, 107, 134, 197, 270, 270, 276, 276, 311, 431, 458, 458, 463, 463, 527, 543]}}, "density_of_states": {"bin_width_cm-1": 40, "percent_of_modes": [1, 14, 21, 6, 7, 1, 6, 6, 5, 4, 11, 5, 5, 7, 1]}, "mean_frequency_cm-1": 251, "mean_frequency_by_element_cm-1": {"Tb": 130, "Bi": 114, "O": 392, "Br": 83}, "debye_temperature_of_the_mean_frequency_K": 482, "widest_gap_cm-1": 0, "zero_point_energy_meV_per_atom": 46.7, "vibrational_free_energy_meV_per_atom": {"50 K": 46, "100 K": 43, "200 K": 26, "298 K": 1, "600 K": -116, "1000 K": -329}, "vibrational_entropy_J_per_K_mol_atoms": {"50 K": 3.6, "100 K": 10.1, "200 K": 20.7, "298 K": 28.7, "600 K": 44.7, "1000 K": 57.1}, "isochoric_heat_capacity_J_per_K_mol_atoms": {"50 K": 6.6, "100 K": 12.1, "200 K": 18.5, "298 K": 21.4, "600 K": 23.9, "1000 K": 24.6}, "isochoric_specific_heat_at_298_K_J_per_g_K": 0.237, "mean_on_site_force_constant_N_per_m": {"Tb": 191, "Bi": 214, "O": 155, "Br": 35}, "rms_displacement_along_one_axis_at_298_K_Å": {"Tb": 0.076, "Bi": 0.075, "O": 0.084, "Br": 0.122}, "rms_displacement_along_one_axis_at_0_K_Å": {"Tb": 0.032, "Bi": 0.03, "O": 0.056, "Br": 0.051}, "rms_displacement_by_axis_at_298_K_Å": {"Tb": {"c": 0.088, "perpendicular to c": 0.069}, "Bi": {"c": 0.077, "perpendicular to c": 0.074}, "O": {"c": 0.095, "perpendicular to c": 0.079}, "Br": {"c": 0.129, "perpendicular to c": 0.118}}}, "structure": {"cell": {"a": 3.886, "c": 9.265}, "sites": [["Tb", "1a", 0, 0, 0], ["Bi", "2h", 0.5, 0.5, 0.2683], ["O", "4i", 0, 0.5, 0.1497], ["Br", "1b", 0, 0, 0.5]], "relaxed_in": "r²SCAN", "starting_structure": "a measured one from the Crystallography Open Database"}, "ground_state": {"method": "r²SCAN", "program": "our DFT code", "energy_above_hull_meV_per_atom": 0, "magnetic_order_without_4f_moments": "none"}, "notes_on_the_results": {"notes": ["The optical frequencies at Γ are without the shift of the longitudinal modes, which takes none above the highest.", "The zone's boundary is listed only where a wave doubles the cell. The softest mode there has 68% of its kinetic energy on Bi and 24% on Tb, and moves the atoms mostly perpendicular to c.", "The spectrum has no gap wider than 6 cm⁻¹.", "The remaining notes are on the crystal's structure and ground state.", "The ground state's band edges weren't searched for again with spin–orbit coupling, so its gap with that may be too wide."]}, "run_times": {"this_property": ["Our DFT code, r²SCAN single point, 9 runs (8 atoms, 256 k-points): 11 to 31 s each on 4 vCPUs (AMD EPYC), summing to 4.0 min.", "Our DFT code, r²SCAN single point, 24 runs: from 15 s (16 atoms, 128 k-points) to 55 s (32 atoms, 64 k-points) on 16 vCPUs (AMD EPYC), summing to 10 min.", "Our DFT code, r²SCAN DFPT permittivity and Born charges with their ground state (8 atoms, 100 k-points, 400-point k-mesh for the field's response in a reduced basis, 1,176-point k-mesh for the sum of the electric susceptibility): 2.1 min on 4 vCPUs (AMD EPYC).", "phonopy, phonon spectrum and thermal properties from given force constants (8 atoms): 2 s on 4 vCPUs (AMD EPYC).", "phonopy, phonon density of states from given force constants (8 atoms): 2 s on 4 vCPUs (AMD EPYC).", "phonopy, phonon dispersion from given force constants (8 atoms): 2 s on 4 vCPUs (AMD EPYC).", "Together these used 3.2 vCPU-hours."]}}